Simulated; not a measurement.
{"formula": "VMnIr6", "space_group": "P4/mmm", "property": "Mössbauer parameters", "of": {"nucleus": "193Ir"}, "method": {"name": "r²SCAN", "program": "dft", "known_error": "These runs use the DFT code's usual PAW data, as the ground state did."}, "notes": ["The hyperfine field rests on the calculated magnetic order, leaves out its orbital and dipolar parts, which can be as large, and isn't given as a value. It has hardly been tested at this nucleus, and may be several times off.", "Spin–orbit coupling is left out, which can move the gradients at and beside Ir. In our tests it moved some heavy elements' by next to nothing, and Bi's in Bi₂Se₃ by over half.", "The gradients are those of the magnetic state, whose order, uneven filling of the orbitals or slight distortion can give a site a gradient or an asymmetry that the structure's symmetry forbids.", "The remaining notes are on the crystal's structure and ground state.", "r²SCAN can give a metal moments that are too large, or that the real one lacks, and can choose the wrong order."], "values": {"sites": {"Ir1": {"isomer_shift_mm_per_s": 0.59, "quadrupole_splitting_mm_per_s": -0.58, "Vzz_1e21_V_per_m2": -3.67, "asymmetry": 0.41, "Vzz_axis": "along c", "contact_hyperfine_field_T": null}, "Ir2": {"isomer_shift_mm_per_s": 0.61, "quadrupole_splitting_mm_per_s": -0.56, "Vzz_1e21_V_per_m2": -3.61, "asymmetry": 0.1, "Vzz_axis": "at right angles to c", "contact_hyperfine_field_T": null}}, "mean_isomer_shift_mm_per_s": 0.6}, "structure": {"cell": {"a": 5.398, "c": 3.811}, "sites": [["V", "1a", 0, 0, 0], ["Mn", "1c", 0.5, 0.5, 0], ["Ir", "2f", 0, 0.5, 0], ["Ir", "4k", 0.2471, 0.2471, 0.5]], "relaxed_in": "r²SCAN", "starting_structure": "a calculated one from the Alexandria database"}, "ground_state": {"method": "r²SCAN", "program": "dft", "energy_above_hull_meV_per_atom": 9, "magnetic_order": "ferromagnetic"}, "notes_on_the_results": {"notes": ["The parameters are for atoms at rest. Velocities are for the γ ray of 73 keV. The splitting has the sign of eQVzz, for the ground level's tabulated quadrupole moment Q of +751 mb (Stone, IAEA, INDC(NDS)-0833, 2021). A site's number counts its element's sites in the structure's order.", "At Ir1 the calculation gives a contact hyperfine field of −45.8 T, counted as positive along the crystal's net spin moment.", "At Ir2 the calculation gives a contact hyperfine field of −36.9 T, counted as positive along the crystal's net spin moment.", "By Löwdin's projections in the DFT code, Ir1's d orbitals hold 7.91 electrons, and dxy + dx²−y² − (dxz + dyz)/2 − dz² is +0.08, with z along the axis of Vzz; Ir2's d orbitals hold 7.91 electrons, and dxy + dx²−y² − (dxz + dyz)/2 − dz² is +0.09, with z along the axis of Vzz. These counts move charge from anions to cations, so they compare only between sites with like neighbours, and to about 0.03 electron. A positive imbalance makes Vzz more positive, but uneven p orbitals, which aren't counted, often outweigh it.", "The isomer shift is against Ir metal, from the density at the nucleus by a straight line that is fitted to the measured shifts of 7 sites. So few sites make the known error itself unsure, and five of them are complex ions, which we calculated in salts of our own choice."]}, "run_times": {"this_property": ["r²SCAN single point with electric field gradients (8 atoms, 3,564 k-points, spin-polarised): 54 s on 16 vCPUs (Intel Xeon).", "r²SCAN single point with electric field gradients on a coarser k-mesh as a check (8 atoms, 1,584 k-points, spin-polarised): 4.4 min on 4 vCPUs (Intel Xeon).", "r²SCAN single point (8 atoms, 896 k-points, spin-polarised): 73 s on 4 vCPUs (AMD EPYC).", "Together these used 37 vCPU-minutes."]}}